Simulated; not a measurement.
{"material": "amorphous Zn₅₅Sn₄₅ oxide", "nominal_atomic_percent": {"O": 59.18, "Sn": 18.37, "Zn": 22.45}, "how_its_cells_were_made": "The learned potential PET-MAD-S 1.6 cooled 6 melts of about 98 atoms (starting temperature 2800 to 3500 K) at 62 to 77 K/ps, with its pressure corrected to DFT's, to 45% of their starting temperature, and then to 300 K in a few ps. VASP, in r²SCAN+rVV10 without spin, then relaxed each glass's atoms and volume at 0 K. Springs kept the hot anions from pairing. So fast a quench leaves more disorder than a real glass has, and the composition may really crystallise or unmix.", "cells": 6, "density": {"method": "The volume that VASP's r²SCAN+rVV10 gave after the learned potential's quench.", "known_error": "It was 4% from the measured density (root mean square) in 45 oxide glasses and dense films.", "g_per_cm3": 6.23}, "thermal_conductivity": {"method": "Calculated by the harmonic theory of Allen and Feldman, in r²SCAN+rVV10 without spin, by our plane-wave PAW DFT code. That relaxed each cell's atoms again at its volume, to 0.003 eV/Å, and found its force constants by perturbation theory, at 500 eV and Γ. They were interpolated to 4×4×4 wavevectors, with the long-ranged forces of the Born charges. A mode's diffusivity sums its couplings to the others by the heat flux, and we gave that sum's delta function a Gaussian's standard deviation of 0.99 to 1 meV, which is four spacings of the lower half of the modes. The modes have Bose–Einstein statistics, and the structure is frozen at every temperature. Anharmonicity, the long free paths of sound waves, any electrons' heat and a film's interfaces are left out.", "known_error": "It usually reads low, and it failed its check on films. For about 55 bulk oxide glasses at room temperature, it gave a median 0.8 of the measured value, and 0.65 to 1.1 for eight in ten. About a quarter of those were measured as diffusivities, which we multiplied by our own heat capacities. For 19 oxide and nitride films the median was 0.8 too, but that range was 0.5 to 1.6, and it predicted the changes between one laboratory's films no better than assuming none. In–Zn and In–Ga–Zn oxides read 0.45 to 0.75, and no oxide of Hf or Zr could be checked. Other temperatures are nearly unchecked, and the cold values can be much lower still, as Si₃N₄'s was at 100 K.", "numerical_tests": "In tests on three to fourteen oxide cells each, other k-points, a higher cutoff or HSE06 moved the value at 300 K by under 2%. Twice the atoms moved Al₂O₃'s by 2%, and SiO₂'s by −1 ± 8%. VASP's force constants, with our own sum, agreed within 3% in two cells.", "at_300_k_w_per_m_k": 0.817, "its_standard_error_over_the_cells": 0.01, "by_cell_at_300_k_w_per_m_k": {"1": 0.831, "2": 0.824, "3": 0.847, "4": 0.781, "5": 0.786, "6": 0.835}, "thermal_diffusivity_at_300_k_mm2_per_s": 0.31, "by_temperature_w_per_m_k": {"100 K": 0.463, "150 K": 0.607, "200 K": 0.704, "250 K": 0.771, "300 K": 0.817, "400 K": 0.873, "500 K": 0.903, "600 K": 0.921}}, "minimum_thermal_conductivity": {"method": "Cahill and Pohl's formula, for comparison, with the speeds of sound from Voigt's averages of VASP's r²SCAN+rVV10 elastic constants. For those a learned potential proposed how the ions follow a strain.", "known_error": "For about 75 oxides and nitrides, the value at 300 K was a median 1.0 times the measured one, and 0.7 to 1.6 for eight in ten. Such cells' Young's moduli average about a fifth under the measured ones, so the speeds are probably a tenth low.", "longitudinal_and_transverse_speeds_km_per_s": [5.12, 2.58], "at_300_k_w_per_m_k": 0.96, "at_high_temperature_w_per_m_k": 1.1}, "thermodynamics": {"method": "Our harmonic sums over the same r²SCAN+rVV10 modes of our DFT code, at constant volume.", "known_error": "They weren't checked against measurements. They leave out anharmonicity, expansion, the glass transition and the configurational entropy.", "heat_capacity_j_per_g_k": {"100 K": 0.19, "150 K": 0.276, "200 K": 0.341, "250 K": 0.389, "300 K": 0.423, "400 K": 0.467, "500 K": 0.491, "600 K": 0.505}, "vibrational_entropy_at_300_k_j_per_k_and_mole_of_atoms": 21.6, "zero_point_energy_mev_per_atom": 63.2}, "vibrations": {"method": "Our sums over the same harmonic r²SCAN+rVV10 modes and Allen–Feldman diffusivities of our DFT code, with the cells pooled. A participation ratio is 1 where all atoms share a mode's energy equally.", "known_error": "They weren't checked against measurements. In four cells of various glasses, VASP's wavenumbers agreed within about 5 cm⁻¹ (root mean square). So small a cell describes the lowest band poorly, and overstates a localised mode's participation ratio.", "columns": ["per cent of the modes", "their mean diffusivity in mm²/s", "per cent of the conductivity at 300 K", "their mean participation ratio at Γ", "per cent of the infrared intensity at Γ, by the Born charges of every cell"], "by_wavenumber_per_cm": {"0 to 50": [1.6, 0.952, 6.3, 0.21, 0.2], "50 to 100": [9.1, 0.452, 16.8, 0.28, 1.2], "100 to 150": [12.2, 0.387, 19.0, 0.33, 2.2], "150 to 200": [10.1, 0.383, 15.1, 0.39, 4.2], "200 to 250": [9.2, 0.314, 10.9, 0.4, 6.4], "250 to 300": [7.6, 0.226, 6.2, 0.36, 6.6], "300 to 350": [6.0, 0.185, 3.8, 0.31, 10.3], "350 to 400": [5.8, 0.205, 3.8, 0.24, 14.0], "400 to 450": [6.1, 0.218, 3.9, 0.24, 12.2], "450 to 500": [6.3, 0.24, 4.1, 0.26, 12.9], "500 to 550": [6.2, 0.243, 3.8, 0.26, 9.8], "550 to 600": [5.7, 0.22, 2.9, 0.23, 6.9], "600 to 650": [5.5, 0.181, 2.1, 0.19, 5.8], "650 to 700": [4.2, 0.139, 1.1, 0.14, 3.8], "700 to 750": [3.1, 0.073, 0.4, 0.08, 2.2], "750 to 800": [1.2, 0.03, 0.1, 0.04, 1.1], "800 to 850": [0.2, 0.026, 0.0, 0.04, 0.3]}}, "dielectric_response": {"method": "Perturbation theory in r²SCAN+rVV10 by our DFT code, on a shifted 2×2×2 mesh, with the ions' part from the harmonic modes at Γ. One soft mode can dominate that part in a cell, so these are medians over every cell.", "known_error": "These weren't themselves checked against measurements. In 356 oxide cells both constants were a median 2% above those of a method in VASP, whose static constant erred by about 25% against measured oxides. That one was 1.6 to 1.8 times too high for five of nine films with much La or Zr, and only 0.4 to 0.6 of the four highest measured constants, those of Nb₂O₅, SrTa₂O₆, LaLuO₃ and a bismuth borate.", "electronic_dielectric_constant": 4.29, "static_dielectric_constant": 15.4, "mean_born_charges_e": {"O": -2.07, "Sn": 3.99, "Zn": 2.2}}, "run_times": ["r²SCAN+rVV10 relaxation, perturbation theory with a field and Allen–Feldman sums in our DFT code, 6 runs (98 atoms): 379 to 663 s each on 16 vCPUs (AMD EPYC)."]}